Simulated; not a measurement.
{"formula": "La2RhAu", "space_group": "Amm2", "property": "Bader charges", "method": {"name": "r²SCAN, with Bader's analysis of the density", "program": "our DFT code", "known_error": "In our tests on over 100 crystals, our DFT code's and VASP's mean charges of an element differed by 0.01 e in the median, and by about 0.3 e at most, in perchlorates, where our DFT code's match a calculation with all the electrons."}, "notes": ["A Bader charge is not an oxidation state: in a salt it's usually smaller, and in an alloy it also counts how the atoms share the space.", "Our own script averages the atoms' charges, and gives any maximum of the density on a bond between two like atoms of a non-metal or metalloid to those atoms.", "Electrons between the atoms, as in an electride, count as an atom's unless the density has a maximum there.", "The values leave out spin–orbit coupling."], "structure": {"cell": {"a": 4.601, "b": 4.133, "c": 10.831}, "sites": [["La", "2a", 0, 0, 0], ["La", "2b", 0.5, 0, 0.2857], ["Rh", "2a", 0, 0, 0.7584], ["Au", "2b", 0.5, 0, 0.5718]], "relaxed_in": "r²SCAN", "starting_structure": "a calculated one from the Alexandria database"}, "values": {"mean_charges_e": {"La": 1.36, "Rh": -1.3, "Au": -1.43}, "mean_basin_volumes_Å3": {"La": 23.0, "Rh": 27.2, "Au": 29.7}}, "ground_state": {"method": "r²SCAN", "program": "our DFT code", "energy_above_hull_meV_per_atom": 15, "magnetic_order": "none"}, "notes_on_the_results": {"notes": ["The remaining notes are on the crystal's structure and ground state.", "Another structure of this formula, one from Alexandria in space group P2_1/m, lies 10 meV per atom below the crystal."]}, "run_times": {"this_property": ["Our DFT code, r²SCAN single point with Bader charges (4 atoms, 2,112 k-points): 54 s on 4 vCPUs (AMD EPYC)."]}}